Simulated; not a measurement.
{"formula": "Zr3Te2", "space_group": "I4/mmm", "property": "orbital make-up of the electronic states", "method": {"name": "r²SCAN+rVV10, with Löwdin's projections of the states", "program": "our DFT code", "known_error": "In our tests on 61 crystals, our DFT code and VASP agreed within 0.05 eV on a centre and 1 point on a share nine times in ten, but another choice of orbitals often changes a share by 10 to 60% of itself, and typically moves a centre by 0.1 eV, or by 0.3 for an early metal's d and 0.7 for a metal's p."}, "notes": ["Our DFT code projects the states on free atoms' orbitals, made orthogonal by Löwdin's method, and our own script averages over energy, so counts and shares are approximate.", "A shell's centre is the mean energy of the middle 80% of its filled states, over all its element's atoms, and its marks are the means around their 10% and 90% points. Its count includes its share of the bonds, so a formally empty shell has one too.", "Energies are from the Fermi level, and states are counted down to −17 eV. A shell may have gaps between its marks, so its centre is a mean and needn't be a level. Weight in a distant band can pull a mark far out, and the centre too.", "Densities of states are of both spins, and are converged to about 5%, except beside narrow peaks and in dips. Those at the Fermi level are averaged over about 0.1 eV, so beside a steep edge they take in its tail.", "The rest of the states lies in shells that aren't named, such as most elements' outer s, or in no orbital, as between the atoms. Most metals' empty p shells aren't projected on, so their neighbours' counts and shares take in part of that weight.", "These states are calculated without spin–orbit coupling, which would split Te 5p."], "values": {"filled_shells": {"Zr 4d": {"electrons_per_atom": 3.1, "centre_eV": -1.61, "lower_mark_eV": -5.1, "upper_mark_eV": -0.3}, "Te 5s": {"electrons_per_atom": 1.7, "centre_eV": -11.96, "lower_mark_eV": -12.6, "upper_mark_eV": -8.9}, "Te 5p": {"electrons_per_atom": 4.4, "centre_eV": -3.63, "lower_mark_eV": -5.3, "upper_mark_eV": -1.9}}, "states_at_the_fermi_level_per_eV_per_atom": 0.37, "mean_states_per_eV_per_atom_in_ranges_from_the_fermi_level": {"−1.5 to 0 eV": 0.84, "−0.3 to 0 eV": 0.56, "0 to 0.3 eV": 0.4, "0 to 1.5 eV": 0.58}, "shares_at_the_fermi_level_percent": {"Zr 4d": 89, "Te 5p": 6, "Te 5s": 1, "the rest": 4}, "states_at_the_fermi_level_per_eV_per_atom_of_its_element": {"Zr 4d": 0.54, "Te 5s": 0.013, "Te 5p": 0.056}}, "structure": {"cell": {"a": 3.754, "c": 18.174}, "sites": [["Zr", "2a", 0, 0, 0], ["Zr", "4e", 0, 0, 0.4018], ["Te", "4e", 0, 0, 0.1668]], "relaxed_in": "r²SCAN+rVV10", "starting_structure": "a calculated one from the Alexandria database"}, "ground_state": {"method": "r²SCAN+rVV10", "program": "our DFT code", "energy_above_hull_meV_per_atom": 43, "magnetic_order": "none"}, "notes_on_the_results": {"notes": ["Within 1.5 eV of the Fermi level the density of states, per eV and atom and averaged over about 0.1 eV, is highest (1.46) at −0.50 eV. It stays above half of that from −0.97 to −0.23 eV. Within 1.5 eV of the Fermi level it is lowest (0.24) at −1.15 eV."]}, "run_times": {"this_property": ["Our DFT code, r²SCAN+rVV10 single point with density of states (5 atoms, 10×10×10 k-mesh, 18×18×18 k-mesh for the density of states): 15 s on 16 vCPUs (AMD EPYC)."]}}